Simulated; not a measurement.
{"formula": "K2PdF6", "space_group": "P-3m1", "property": "phonon spectrum", "method": {"name": "harmonic phonons by finite displacements in r²SCAN", "program": "The DFT code for the forces and phonopy 4.13 for the interpolation, with our own scripts for the force constants and sums", "known_error": "In our tests of r²SCAN on insulators without moments, the highest optical frequency at Γ, without any longitudinal shift, was typically 1.3% from the measured one (91 crystals) and the entropy at 298 K 1.2% (62), with nine in ten within about 6 and 4%, but one soft polar mode was 30% too low."}, "notes": ["The force constants are from frozen waves at 6 distinct wavevectors, on a superlattice that is at least 11 Å across.", "The LO–TO splitting is from Born charges and ε∞ found by perturbation theory with r²SCAN.", "The optical frequencies at Γ are without the shift of the longitudinal modes.", "The sums over the modes are given whether or not the crystal survives to each temperature, and leave out anharmonicity and thermal expansion.", "An instability between the calculated wavevectors could be missed, as could a weak one to a uniform strain.", "The Debye temperature is that of a Debye spectrum with the same mean frequency, and can lie far from the usual one, which rests on the sound waves.", "The dispersion's lines are in the reciprocal axes of the conventional cell, and run from Γ up to the wave that doubles the primitive cell. A point with * is interpolated, which is least sure for the lowest branches, and can make a real mode imaginary. At ζ = 0 the longitudinal modes have their shift for that direction.", "The remaining notes are on the crystal's structure and ground state.", "In our tests on compounds of Rh, Ir, Pd, Pt or Au with oxygen or a halogen, the gap in r²SCAN was typically 30 to 50% narrower than HSE06's, which may itself be too wide."], "caution": "The crystal's structure or ground state is in some doubt; see the notes after the results.", "values": {"has_imaginary_modes": false, "highest_frequency_cm-1": 634, "optical_frequencies_at_gamma_cm-1": [71, 91, 91, 101, 108, 123, 123, 129, 129, 232, 232, 242, 242, 248, 251, 268, 291, 291, 538, 538, 567, 587, 587, 591], "highest_longitudinal_frequency_at_gamma_cm-1": 634, "frequencies_at_zone_boundary_cm-1": {"M": [42, 61, 79, 86, 94, 96, 107, 116, 116, 119, 139, 156, 218, 235, 241, 242, 244, 257, 260, 291, 298, 538, 549, 564, 570, 589, 633], "A": [52, 52, 84, 84, 94, 94, 114, 114, 114, 127, 127, 135, 221, 221, 226, 244, 245, 245, 286, 298, 298, 540, 540, 566, 581, 581, 627], "L": [64, 79, 88, 91, 95, 109, 111, 111, 118, 129, 136, 142, 202, 214, 222, 233, 253, 254, 276, 296, 309, 540, 551, 562, 580, 587, 607]}, "dispersion_cm-1": {"(ζ, 0, 0)": {"ζ = 0": [0, 0, 0, 71, 91, 91, 101, 108, 123, 129, 129, 175, 232, 232, 242, 242, 248, 251, 268, 291, 294, 538, 538, 567, 587, 591, 634], "ζ = 1/4*": [27, 39, 69, 78, 89, 93, 104, 109, 114, 123, 137, 167, 224, 237, 239, 242, 247, 257, 262, 291, 296, 538, 542, 565, 582, 588, 634], "ζ = 1/2": [42, 61, 79, 86, 94, 96, 107, 116, 116, 119, 139, 156, 218, 235, 241, 242, 244, 257, 260, 291, 298, 538, 549, 564, 570, 589, 633]}, "(ζ, ζ, 0)": {"ζ = 0": [0, 0, 0, 71, 91, 91, 101, 108, 123, 129, 129, 175, 232, 232, 242, 242, 248, 251, 268, 291, 294, 538, 538, 567, 587, 591, 634], "ζ = 1/3*": [41, 81, 81, 81, 94, 94, 109, 113, 113, 130, 130, 157, 229, 229, 239, 239, 242, 254, 262, 295, 295, 541, 541, 563, 568, 614, 614], "ζ = 1/2": [42, 61, 79, 86, 94, 96, 107, 116, 116, 119, 139, 156, 218, 235, 241, 242, 244, 257, 260, 291, 298, 538, 549, 564, 570, 589, 633]}, "(0, 0, ζ)": {"ζ = 0": [0, 0, 0, 71, 91, 91, 108, 123, 123, 129, 129, 152, 232, 232, 242, 242, 248, 251, 274, 291, 291, 538, 538, 567, 587, 587, 631], "ζ = 1/4": [32, 32, 60, 83, 90, 90, 111, 118, 118, 128, 128, 147, 226, 226, 235, 244, 244, 248, 282, 295, 295, 539, 539, 566, 584, 584, 629], "ζ = 1/2": [52, 52, 84, 84, 94, 94, 114, 114, 114, 127, 127, 135, 221, 221, 226, 244, 245, 245, 286, 298, 298, 540, 540, 566, 581, 581, 627]}}, "density_of_states": {"bin_width_cm-1": 40, "percent_of_modes": [1, 7, 24, 11, 0, 14, 12, 8, 0, 0, 0, 0, 0, 7, 11, 4]}, "mean_frequency_cm-1": 257, "mean_frequency_by_element_cm-1": {"K": 117, "Pd": 274, "F": 301}, "debye_temperature_of_the_mean_frequency_K": 493, "widest_gap_cm-1": 229, "branch_groups": [{"branches": 12, "range_cm-1": [0, 175], "kinetic_energy_percent": {"K": 50, "F": 37, "Pd": 13}}, {"branches": 9, "range_cm-1": [200, 309], "kinetic_energy_percent": {"F": 94}}, {"branches": 2, "range_cm-1": [538, 551], "kinetic_energy_percent": {"F": 99}}, {"branches": 4, "range_cm-1": [561, 634], "kinetic_energy_percent": {"F": 77, "Pd": 23}}], "zero_point_energy_meV_per_atom": 47.8, "vibrational_free_energy_meV_per_atom": {"50 K": 47, "100 K": 44, "200 K": 28, "298 K": 3, "600 K": -112, "1000 K": -323}, "vibrational_entropy_J_per_K_mol_atoms": {"50 K": 3.2, "100 K": 9.5, "200 K": 20.3, "298 K": 28.3, "600 K": 44.2, "1000 K": 56.6}, "isochoric_heat_capacity_J_per_K_mol_atoms": {"50 K": 6.1, "100 K": 12.4, "200 K": 18.5, "298 K": 21.2, "600 K": 23.8, "1000 K": 24.5}, "isochoric_specific_heat_at_298_K_J_per_g_K": 0.64, "mean_on_site_force_constant_N_per_m": {"K": 33, "Pd": 803, "F": 138}, "rms_displacement_along_one_axis_at_298_K_Å": {"K": 0.138, "Pd": 0.103, "F": 0.142}, "rms_displacement_along_one_axis_at_0_K_Å": {"K": 0.063, "Pd": 0.038, "F": 0.069}, "rms_displacement_by_axis_at_298_K_Å": {"K": {"c": 0.147, "perpendicular to c": 0.133}, "Pd": {"c": 0.116, "perpendicular to c": 0.096}, "F": {"c": 0.151, "perpendicular to c": 0.138}}}, "structure": {"cell": {"a": 5.709, "c": 4.616}, "sites": [["K", "2d", "1/3", "2/3", 0.2835], ["Pd", "1a", 0, 0, 0], ["F", "6i", 0.1627, 0.8373, 0.7736]], "relaxed_in": "r²SCAN", "starting_structure": "a calculated one from the Materials Project"}, "ground_state": {"method": "r²SCAN", "program": "dft", "energy_above_hull_meV_per_atom": 0, "magnetic_order": "none"}, "notes_on_the_results": {"notes": ["The zone's boundary is listed only where a wave doubles the cell. The softest mode there has 49% of its kinetic energy on F and 47% on Pd, and moves the atoms mostly along c.", "The remaining notes are on the crystal's structure and ground state.", "Learned potentials relaxed some other structures of this formula and put them higher, and DFT didn't calculate them, so one may still be lower."]}, "run_times": {"this_property": ["r²SCAN single point, 9 runs (9 atoms, 144 k-points): 7 to 23 s each on 4 vCPUs (AMD EPYC), summing to 2.7 min.", "r²SCAN single point, 34 runs: from 9 s (18 atoms, 72 k-points) to 38 s (36 atoms, 36 k-points) on 16 vCPUs, summing to 9.7 min.", "r²SCAN DFPT permittivity and Born charges with their ground state (9 atoms, 150 k-points, further k-points of its own for the field's response): 10 s on 16 vCPUs (AMD EPYC).", "phonopy, phonon spectrum and thermal properties from given force constants (9 atoms): 4 s on 4 vCPUs (Intel Xeon).", "phonopy, phonon density of states from given force constants (9 atoms): 3 s on 4 vCPUs (Intel Xeon).", "phonopy, phonon dispersion from given force constants (9 atoms): 2 s on 4 vCPUs (Intel Xeon).", "Together these used 2.8 vCPU-hours."]}}